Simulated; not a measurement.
{"formula": "RbMn3O8", "space_group": "C2/m", "property": "band gap", "method": {"name": "HSE06, without phonons or spin–orbit coupling", "program": "dft", "known_error": "In our tests on 44 magnetic insulators of 3d metals, HSE06 missed the measured gap, mostly an edge of absorption, by 0.7 eV on average, and was usually too wide."}, "notes": ["Whether the gap is direct is judged in the zone of the magnetic cell, which is 4 times as large as the crystal's primitive cell and folds its bands.", "HSE06 can hold up moments and open a false gap in a compound that is really a metal, as many with one d electron or a mixed valence are.", "The remaining notes are on the crystal's structure and ground state.", "r²SCAN+U can choose the wrong magnetic order, or give one to a crystal that really has none."], "caution": "The crystal's structure or ground state is in some doubt; see the notes after the results.", "structure": {"cell": {"a": 8.045, "b": 5.423, "c": 8.048, "beta": 99.07}, "sites": [["Rb", "2a", 0, 0, 0], ["Mn", "2c", 0, 0, 0.5], ["Mn", "4i", 0.3921, 0, 0.6912], ["O", "4i", 0.2355, 0, 0.5257], ["O", "4i", 0.3244, 0, 0.8675], ["O", "8j", -0.0078, 0.2458, 0.3267]], "relaxed_in": "r²SCAN+U (U = 1.7 eV on Mn)", "starting_structure": "a guess, made by putting other elements into another crystal's structure, and relaxing or resizing it with learned potentials"}, "values": {"band_gap_eV": 0.87, "gap_type": "indirect", "least_direct_gap_eV": 0.96, "sizes_of_the_largest_moments_within_atomic_spheres_μB": {"Mn": 2.7}}, "ground_state": {"method": "r²SCAN+U", "program": "dft", "energy_above_hull_meV_per_atom": 218, "band_gap_eV": 0.09, "magnetic_order": "antiferromagnetic", "kind_of_order_is_decided_in_this_method": false}, "notes_on_the_results": {"notes": ["The remaining notes are on the crystal's structure and ground state.", "The magnetic order is undecided, since the lowest states are too close to rank with confidence.", "In its magnetic order, a distortion shifts atoms by up to 0.04 Å, which is averaged out in the structure that is given."]}, "run_times": {"this_property": ["HSE06 single point with band energies, 3 runs (48 atoms, 16 k-points, spin-polarised): from 70 s (bands at 5 k-points) to 83 s (bands at 7 k-points) on 32 vCPUs (AMD EPYC), summing to 3.8 min.", "PBEsol+U single point, 7 runs (48 atoms, 5 k-points, spin-polarised): 8 to 19 s each on 4 vCPUs (AMD EPYC), summing to 89 s.", "PBEsol+U search for the lowest filling of the orbitals (48 atoms, 5 k-points, spin-polarised, light settings): 2.7 min on 4 vCPUs (AMD EPYC).", "Together these used 2.3 vCPU-hours."]}}